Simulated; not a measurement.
{"formula": "YbPdF4", "space_group": "I4/mcm", "property": "a calculation that gave no result", "of": {"calculation": "an absorption spectrum", "settings": {"gap": "HSE06", "wavelength": 589, "thickness": 500}}, "method": {"name": "an absorption spectrum, for the crystal as relaxed in r²SCAN", "program": "dft"}, "notes": ["The remaining notes are on the crystal's structure and ground state.", "r²SCAN binds trivalent Yb too weakly, by about 0.6 eV for each Yb atom beyond its usual error, and divalent YbCl₂ by 0.4, in our tests against measurement. It also puts Yb's filled 4f levels too high, which narrows the gap of a compound of divalent Yb or closes it.", "Beside the open 4f shell of trivalent Ce, Eu or Yb, the gap in r²SCAN usually opens at the 4f levels, and was 4 to 8 times too narrow in our tests on five oxides.", "r²SCAN can choose the wrong magnetic order, or give one to a crystal that really has none."], "caution": "The crystal's structure or ground state is in some doubt; see the notes after the results.", "structure": {"cell": {"a": 5.32, "c": 11.564}, "sites": [["Yb", "4a", 0, 0, 0.25], ["Pd", "4d", 0, 0.5, 0], ["F", "16l", 0.1891, 0.6891, 0.147]], "relaxed_in": "r²SCAN", "starting_structure": "a calculated one from the Open Quantum Materials Database"}, "ground_state": {"method": "r²SCAN", "program": "dft", "energy_above_hull_meV_per_atom": 132, "magnetic_order": "antiferromagnetic", "kind_of_order_is_decided_in_this_method": false}, "notes_on_the_results": {"notes": ["The electrons settled in another state when the spectrum was calculated.", "The remaining notes are on the crystal's structure and ground state.", "The magnetic order is undecided, since the lowest states are too close to rank with confidence.", "The ground state's band edges weren't searched for again with spin–orbit coupling, so its gap with that may be too wide."]}, "run_times": {"this_calculation": ["r²SCAN single point with independent-particle optics (24 atoms, 300 k-points, 1 k-point for the optics, 68 empty bands, spin-polarised): 4.0 min on 16 vCPUs (AMD EPYC)."]}}